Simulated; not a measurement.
{"fragment": "CH3C(CH)CH3", "formula": "C4H7", "face": "D0₂₃-ZrAl₃(110)", "about": "Part of a network of reactions for the thermal atomic layer deposition of ZrAl3 on itself. The slab was cut from the crystal at rev-vdW-DF2's lattice (a = 4.007, c = 17.296 Å), and is 8.6 Å thick, with its lowest 57% of atoms held and Al outermost. In rev-vdW-DF2 it had the lowest surface energy of 26 endings of 5 low-index faces that aren't polar, each in its smallest cell, at chemical potentials midway between those of the film's equilibria with its two neighbouring solids. In rev-vdW-DF2's tests of this slab with Cl, CO and an adatom, a finer k-mesh than the energies' moved an energy of adsorption by up to 0.03 eV (1.9%), a wider cell (where the site was the same) by 0.01 eV (0.7%), and more held layers by 0.05 eV (3.6%), where the percentages are of those energies' mean size. The film is taken to be this form of the crystal, though it may grow in another, or be amorphous.", "method": "Plane-wave PAW DFT. rev-vdW-DF2 made the structures and vibrations, from starts that learned potentials proposed, and r²SCAN+rVV10, optB88-vdW and RPBE are single points on those structures. optB88-vdW is close kin to rev-vdW-DF2, so their agreement shows little, and RPBE has no dispersion, so it binds large fragments too weakly. A star marks what is adsorbed. Each fragment is alone in its cell on a clean face, where a film that grows is crowded and rough. Energies are electronic, with no zero-point energy unless they say so. The slab is Al66Zr18, with its lowest 48 atoms held, in a cell of 1.47 nm² by 27.5 Å, with a dipole correction. Its k-mesh is 2×2 shifted for structures and 3×3 shifted for energies, which are extrapolated from a Gaussian smearing of 0.2 eV. Each energy had a search for lower electronic states. rev-vdW-DF2's also tested for a magnet, and the other methods have spin only where it found one. Free molecules and solids were relaxed in rev-vdW-DF2 too, in cells and meshes of their own, and each method has one cutoff for them and the slab. Atoms count as bonded within 1.22 times the sum of their covalent radii plus 0.1 Å, and hollows of different stacking aren't told apart. Wavenumbers are with the slab held still, so by the reduced mass the stretch of a bond to one of its atoms is too low, by up to about half where that atom is much the lighter.", "search": "The learned potential PET-MAD relaxed 112 starts, which were made by docking it at random sites. It then tried 64 changes to the lowest. Another learned potential relaxed 144 more starts. DFT relaxed 2 of the proposed structures.", "known_errors": ["Against 9 binding energies of H, O and small molecules on Ru, Rh and Ir, derived from measurements, the mean absolute error was 0.33 eV (29% of the mean size) in rev-vdW-DF2, 0.49 (43%) in r²SCAN+rVV10, 0.33 (29%) in optB88-vdW and 0.29 (25%) in RPBE. In rev-vdW-DF2, all of them were too strong. RPBE's error is mostly that of NH₃ and two alkanes, which it binds too weakly or not at all. In rev-vdW-DF2, 7 differences between them of over 0.2 eV (0.61 on average) were 25% off, and 100% had the right sign. So rev-vdW-DF2 missed our pass mark (0.2 eV and 25%, with differences under 50% off and 85% right in sign). Trends between faces are barely tested. No measured case had a halogen, a precursor or a large ligand, or was on Mo or a compound.", "A random 75 early fragments were searched again, about three times as hard and from another seed. In rev-vdW-DF2 that found a state over 0.1 eV lower (3% of a mean formation energy) in 6 of them, by at most 0.8 eV. The larger ones among them had had about 50 to 65 starts on PET-MAD, where later ones have 112."], "formation_energy_eV": {"reaction": "4 CH4(g) → CH3C(CH)CH3* + 4.5 H2(g)", "rev-vdW-DF2": 2.75, "r²SCAN+rVV10": 3.11, "optB88-vdW": 2.69, "RPBE": 3.79, "range": "1.10 eV, 36% of their mean size (0.42 eV without RPBE)", "signs": "agree"}, "in_rev-vdW-DF2": {"bonded": "C to 2 Al", "bonds_to_the_slab_Å": {"C1–Al(s)": [2.04, 2.22]}, "own_bonds_Å": {"C1–C3": 1.38, "C3–C4": 1.5, "C3–C8": 1.5}, "bader_charge_e": -0.94, "bader_charges_e": {"C1": -0.99, "C3": -0.05, "C4": 0.0, "C8": 0.01}, "work_function_eV": {"clean": 4.21, "with_it": 3.74}, "largest_move_of_a_slab_atom_Å": 0.14, "wavenumbers_cm-1": "51 62 99 135 158 179 241 289 404 432 577 811 819 919 959 1040 1043 1114 1278 1345 1351 1397 1402 1415 1428 1496 2909 2923 2943 2961 2968 3007 3027", "poses_and_their_eV_above_it_on_the_structures_mesh": [["C to 2 Al", 0.0], ["C to 2 Al and 1 Zr; H to 1 Zr; C to 1 Al", 0.3]], "structure_Å": "C1 0.00 0.00 1.56; H2 0.87 -0.65 1.74; C3 -0.13 1.00 2.51; C4 -1.32 1.91 2.59; H5 -1.85 1.70 3.54; H6 -1.03 2.97 2.61; H7 -2.03 1.74 1.76; C8 0.89 1.19 3.59; H9 0.44 0.99 4.58; H10 1.23 2.24 3.62; H11 1.76 0.54 3.46; Al(s) -1.23 -0.74 0.11; Al(s) 0.82 1.37 0.02"}, "run_times": ["a search for a fragment's poses with the learned potential PET-MAD (95 atoms): 994 s on 16 vCPUs (Intel Xeon).", "relaxations with a learned potential, and not DFT (95 atoms): 9 s on one shared H100.", "rev-vdW-DF2 relaxation of a slab, 3 runs (84 to 95 atoms): 34 to 166 s each on 16 vCPUs (AMD EPYC, Intel Xeon).", "rev-vdW-DF2 single point on a slab, with a search for lower electronic states, 3 runs (84 to 95 atoms): 20 to 495 s each on 16 vCPUs (AMD EPYC, Intel Xeon).", "r²SCAN+rVV10 single point on a slab, with a search for lower electronic states, 2 runs (84 to 95 atoms): 112 to 172 s each on 16 vCPUs (AMD EPYC, Intel Xeon).", "optB88-vdW single point on a slab, with a search for lower electronic states, 2 runs (84 to 95 atoms): 71 to 150 s each on 16 vCPUs (AMD EPYC, Intel Xeon).", "RPBE single point on a slab, with a search for lower electronic states, 2 runs (84 to 95 atoms): 30 to 81 s each on 16 vCPUs (AMD EPYC, Intel Xeon).", "rev-vdW-DF2 force constants of an adsorbate by finite differences in the DFT code, 2 runs (95 atoms): 1,271 to 1,444 s each on 16 vCPUs (Intel Xeon)."]}